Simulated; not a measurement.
{"formula": "MgHgCd2Se4", "space_group": "I-42m", "property": "doping limits", "method": {"name": "r²SCAN+rVV10 supercells of the charged native defects, at one k-point, corrected for their size, and set against HSE06's band edges", "program": "VASP 6.6.1, with our DFT code for the band edges and the permittivity, and pydefect 0.10.1 for the correction", "known_error": "Where two crystals' limits differed by 0.75 eV or more, the one with the lower value had reached the higher measured carrier density in 26 of 26 p-type pairs, mostly against three oxides, and 36 of 47 n-type ones, and in wide gaps the limits can be too hopeful by 0.7 eV or more."}, "notes": ["A limit is the Fermi level at which the first of these native defects costs nothing, and says nothing of whether a dopant dissolves or is shallow.", "The remaining notes are on the crystal's structure and ground state.", "Without spin–orbit coupling, a narrow gap in r²SCAN+rVV10 of a compound of Sb, Te, Hg or Tl can be too wide as well as too narrow.", "With spin–orbit coupling a gap in r²SCAN+rVV10 is usually too narrow, so it needn't be nearer the real one than the gap without."], "values": {"host_band_gap_eV": 1.61, "p_type_limit_above_valence_band_eV": 0.13, "n_type_limit_below_conduction_band_eV": -0.3, "growth_for_these_limits": "the best for each doping"}, "structure": {"cell": {"a": 6.058, "c": 12.169}, "sites": [["Mg", "2a", 0, 0, 0], ["Hg", "2b", 0, 0, 0.5], ["Cd", "4d", 0, 0.5, 0.25], ["Se", "8i", 0.2423, 0.2423, 0.1232]], "relaxed_in": "r²SCAN+rVV10", "starting_structure": "a calculated one from the Alexandria database"}, "ground_state": {"method": "r²SCAN+rVV10", "program": "our DFT code", "energy_above_hull_meV_per_atom": 18, "magnetic_order": "none"}, "notes_on_the_results": {"notes": ["The limits are from vacancies of Mg, Hg, Cd and Se; interstitial Mg, Hg, Cd and Se; the antisites Se on Mg, Se on Hg, Se on Cd, Mg on Se, Hg on Se and Cd on Se. Net charges are in brackets, with any spin. With its electrons paired, each is taken at its usual charges, or, if it has none, at growing charges of both signs, up to one that is too great for it, and beyond 4 only as far as its ions' full charges lead. Unpaired electrons are tried where one of those states has a level for them. A listed state needn't be the defect's stable one anywhere in the gap, and at a high charge may include carriers that the host traps beside it. The supercell has 48 atoms, and its images lie 11.3 Å apart. There, at one k-point, VASP relaxed 73 defect structures with PBEsol, and then, with r²SCAN+rVV10, each defect's best at each charge that it held. A relaxation stops, often at its first step in the second functional, once it is predicted to gain under 4 meV more in the first or 8 meV in the second, and that gain is counted. One that runs out of steps may have up to 50 meV left. The size correction (after Kumagai and Oba) uses a static permittivity of 10.7 to 11.7 by axis.", "Aligned by the mean electrostatic potential, HSE06's valence-band top lies 0.28 eV below r²SCAN+rVV10's, and its conduction-band bottom 0.22 eV above r²SCAN+rVV10's, whose gap is 1.10 eV with the supercell's settings. These values leave out spin–orbit coupling, which narrows the ground state's gap by 0.10 eV. The chemical potentials are bounded by the crystal's competing phases, calculated in our DFT code with r²SCAN+rVV10 at 0 K. Any lower form of its own formula is ignored. These energies put the crystal 18 meV per atom above its competing phases, which is within the functional's error, so the chemical potentials are those at which those phases coexist.", "p-type limit: 0.13 eV, counted from the valence-band top into the gap. With the Fermi level there, interstitial Mg (2+) costs nothing. By HSE06's edges that is too near the edge to tell whether p-type doping is hindered. This is with chemical potentials, counted from the elements at 0 K, of −2.88 eV for Mg, −0.44 eV for Hg, −1.39 eV for Cd and −0.07 eV for Se, in equilibrium with solid CdSe from the Materials Project, solid HgSe from the Materials Project, solid MgSe from the Materials Project and solid MgSe₂ from the Materials Project.", "In that growth, with the Fermi level at the valence-band top, the formation energies, in the order in which the donors would pin it, are −0.27 eV for interstitial Mg (2+), −0.05 eV for interstitial Cd (2+), 0.12 eV for interstitial Hg (2+), 0.44 eV for Se on Mg (2+), 0.71 eV for Se on Cd (2+), 0.71 eV for the Se vacancy (2+), 0.78 eV for Hg on Se (2+), 0.88 eV for Se on Hg (2+), 2.13 eV for Mg on Se (4+), 2.13 eV for Cd on Se (4+), 2.25 eV for Cd on Se (3+, spin 1/2), 2.45 eV for Mg on Se (3+, spin 1/2), 0.89 eV for Se on Mg (+, spin 1/2), 1.05 eV for Se on Cd (+, spin 1/2), 1.06 eV for Se on Hg (+, spin 1/2), 2.28 eV for Cd on Se (2+), 2.30 eV for Mg on Se (2+), 1.36 eV for interstitial Hg (+, spin 1/2), 2.18 eV for Hg on Se (+, spin 1/2) and 3.54 eV for Cd on Se (+, spin 1/2). Interstitial Mg (2+) has 4 Se at 2.57 Å.", "n-type limit: −0.30 eV, counted from the conduction-band bottom into the gap, and so inside the band. Only with the Fermi level there would the Mg vacancy (2−) cost nothing. By HSE06's edges that is too near the edge to tell whether n-type doping is hindered. This is with chemical potentials, counted from the elements at 0 K, of −2.44 eV for Mg, 0.00 eV for Hg, −0.95 eV for Cd and −0.51 eV for Se, in equilibrium with elemental Hg, solid CdSe from the Materials Project, solid HgSe from the Materials Project and solid MgSe from the Materials Project.", "In that growth, with the Fermi level at the conduction-band bottom, the formation energies, in the order in which the acceptors would pin it, are 0.60 eV for the Mg vacancy (2−), 0.78 eV for the Cd vacancy (2−), 0.90 eV for the Hg vacancy (2−), 2.27 eV for Se on Mg (2−), 2.55 eV for the Se vacancy (2−), 3.17 eV for interstitial Se (2−), 3.49 eV for Hg on Se (2−), 7.00 eV for Hg on Se (4−), 1.76 eV for the Mg vacancy (−, spin 1/2), 5.33 eV for Hg on Se (3−, spin 1/2), 1.98 eV for the Cd vacancy (−, spin 1/2), 8.09 eV for Cd on Se (4−), 2.09 eV for the Hg vacancy (−, spin 1/2), 6.42 eV for Cd on Se (3−, spin 1/2), 2.35 eV for the Se vacancy (−, spin 1/2), 4.83 eV for Cd on Se (2−), 2.50 eV for Se on Mg (−, spin 1/2), 5.80 eV for Mg on Se (2−), 3.03 eV for Hg on Se (−, spin 1/2), 3.04 eV for interstitial Se (−, spin 1/2), 4.52 eV for Cd on Se (−, spin 1/2) and 4.95 eV for Mg on Se (−, spin 1/2). For Se on Mg (4−) there is only a rough estimate from PBEsol, by which it would pin the Fermi level later. Around the Mg vacancy (2−), its 4 nearest Se (at first 2.56 Å away) move about 0.25 Å inwards.", "Se on Mg (4+), Se on Mg (3+), Se on Hg (4+), Se on Hg (3+), Se on Cd (4+), Se on Cd (3+), Hg on Se (4+) and Hg on Se (3+) are left out, since each doesn't hold that charge here, and takes electrons from the valence band or from distant atoms. Mg on Se (4−) and Mg on Se (3−) are left out, since each doesn't hold that charge here, and gives electrons to the conduction band or to distant atoms. A hole or an electron in a wide orbital that is made of a band's own states is taken to move with that band's edge from r²SCAN to HSE06. The formation energies above include that change, which is 0.28 eV for the Mg vacancy (−, spin 1/2), 0.28 eV for the Hg vacancy (−, spin 1/2), 0.28 eV for the Cd vacancy (−, spin 1/2), 0.45 eV for Hg on Se (4−), 0.22 eV for Hg on Se (3−, spin 1/2), 0.45 eV for Cd on Se (4−), 0.22 eV for Cd on Se (−, spin 1/2) and 0.22 eV for Cd on Se (3−, spin 1/2)."]}, "run_times": {"this_property": ["Our DFT code, r²SCAN single point, 2 runs (8 atoms): 10 s (75 k-points) and 16 s (200 k-points) on 4 vCPUs (Intel Xeon).", "Our DFT code, r²SCAN single point with band energies, 3 runs (8 atoms, 75 k-points): from 11 s (bands at 3 k-points) to 28 s (bands at 49 k-points) on 4 vCPUs (Intel Xeon), summing to 54 s.", "Our DFT code, HSE06 single point (8 atoms, 75 k-points): 32 s on 16 vCPUs (Intel Xeon).", "Our DFT code, r²SCAN DFPT Γ-point phonons, permittivity and Born charges with their ground state (8 atoms, 5×5×5 k-mesh, 10×10×10 k-mesh for the field's response in a reduced basis): 21 min on 16 vCPUs (Intel Xeon).", "pydefect, finite-size charge corrections, 115 runs: 2 to 3 s each on 4 vCPUs (AMD EPYC), summing to 4.2 min.", "Its runs, timed or not, include those on the perfect crystal, and any on an element, but not those behind its hull of competing phases."]}}